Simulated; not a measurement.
{"formula": "Sr4AgSn3", "space_group": "Pmm2", "property": "Bader charges", "method": {"name": "r²SCAN, with Bader's analysis of the density", "program": "our DFT code", "known_error": "In our tests on over 100 crystals, our DFT code's and VASP's mean charges of an element differed by 0.01 e in the median, and by about 0.3 e at most, in perchlorates, where our DFT code's match a calculation with all the electrons."}, "notes": ["Sites are numbered by element in the order of the structure's list, and are given only where an element's atoms differ by 0.05 e or more.", "A Bader charge is not an oxidation state: in a salt it's usually smaller, and in an alloy it also counts how the atoms share the space.", "Our own script averages the atoms' charges, and gives any maximum of the density on a bond between two like atoms of a non-metal or metalloid to those atoms.", "Electrons between the atoms, as in an electride, count as an atom's unless the density has a maximum there.", "The values leave out spin–orbit coupling."], "caution": "The crystal's structure or ground state is in some doubt; see the notes after the results.", "structure": {"cell": {"a": 4.674, "b": 4.957, "c": 11.949}, "sites": [["Sr", "1a", 0, 0, 0], ["Sr", "1b", 0, 0.5, 0.4901], ["Sr", "1c", 0.5, 0, 0.7165], ["Sr", "1d", 0.5, 0.5, 0.223], ["Ag", "1a", 0, 0, 0.294], ["Sn", "1b", 0, 0.5, 0.7808], ["Sn", "1c", 0.5, 0, 0.425], ["Sn", "1d", 0.5, 0.5, 0.9347]], "relaxed_in": "r²SCAN", "starting_structure": "a calculated one from the Alexandria database"}, "values": {"mean_charges_e": {"Sr": 1.34, "Ag": -1.26, "Sn": -1.36}, "charges_of_unlike_sites_e": {"Sn1": -1.32, "Sn2": -1.45, "Sn3": -1.31}, "mean_basin_volumes_Å3": {"Sr": 23.2, "Ag": 41.7, "Sn": 47.4}}, "ground_state": {"method": "r²SCAN", "program": "our DFT code", "energy_above_hull_meV_per_atom": 62, "magnetic_order": "ferromagnetic", "kind_of_order_is_decided_in_this_method": false}, "notes_on_the_results": {"notes": ["The remaining notes are on the crystal's structure and ground state.", "The magnetic order is undecided, since no order with opposed spins was tried. DFT often gives a metal weak moments that the real one lacks, so this one's may not be real."]}, "run_times": {"this_property": ["Our DFT code, r²SCAN single point with Bader charges (8 atoms, 336 k-points, spin-polarised): 39 s on 16 vCPUs (AMD EPYC)."]}}